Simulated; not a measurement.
{"formula": "Ti3NbZn", "space_group": "C2/m", "property": "magnetic ground state among collinear orders", "method": {"name": "r²SCAN", "program": "dft", "known_error": "On metals with no moment on V to Ni or in an f shell in our tests, it told rightly whether a magnet has a net moment or is an antiferromagnet in 4 of 7, gave moments to 7 of 18 that have no magnetic order, and made weak magnets' moments several times too large. Its competing phases and elements may have used any of our builds. Put on one zero, their energies agreed within 0.13 meV per atom in nine of ten, but about one magnetic run in fifty ended in another state."}, "notes": ["The moments are spins alone, and a site's is that within a sphere whose radius is about 0.4 of its atom's shortest bond.", "A label such as Ti1 counts that element's sites, in the structure's order.", "r²SCAN can give a metal moments that are too large, or that the real one lacks, and can choose the wrong order."], "caution": "Some of these results are doubtful; see the notes after them.", "structure": {"cell": {"a": 9.883, "b": 4.643, "c": 7.713, "beta": 108.33}, "sites": [["Ti", "4i", 0.0511, 0, 0.3484], ["Ti", "4i", 0.2516, 0, 0.7552], ["Ti", "4i", 0.4323, 0, 0.1394], ["Nb", "4i", 0.3553, 0, 0.4499], ["Zn", "4i", 0.1358, 0, 0.0506]], "relaxed_in": "r²SCAN", "starting_structure": "a calculated one from the Alexandria database"}, "values": {"magnetic_order": "antiferromagnetic", "kind_of_order_is_decided_in_this_method": true, "net_moment_μB_per_formula_unit": 0.0, "site_moments_μB": {"Ti1": [0.75, -0.75], "Ti2": [0.74, -0.74], "Ti3": [0.7, -0.7], "Nb": [0.22, -0.22]}, "list_of_orders": [{"order": "the ground state's order (spins opposed in none of the Ti1–Ti1 pairs at 2.81 Å, all of the Ti1–Ti2 pairs at 2.84 Å, all of the Ti3–Ti3 pairs at 2.84 Å and all of the Ti2–Ti3 pairs at 3.21 Å)", "energy_meV_per_magnetic_atom": -3.2}, {"order": "parallel spins (0.3 to 0.7 μB on Ti)", "energy_meV_per_magnetic_atom": 0}, {"order": "spins opposed in all of the Ti1–Ti1 pairs at 2.81 Å, none of the Ti1–Ti2 pairs at 2.84 Å, none of the Ti3–Ti3 pairs at 2.84 Å and all of the Ti2–Ti3 pairs at 3.21 Å (0.4 to 0.7 μB on Ti)", "energy_meV_per_magnetic_atom": 2.7}]}, "ground_state": {"method": "r²SCAN", "program": "dft", "energy_above_hull_meV_per_atom": 49}, "notes_on_the_results": {"notes": ["By their coarse meshes of k-points, the list's energies can be several meV off.", "Spins are parallel out to 2.82 Å, and opposed in all of the Ti1–Ti2 pairs at 2.84 Å and in none of the Ti1–Ti3 pairs at 2.86 Å.", "This is the lowest state found from 41 collinear starts. The list's distances and energies, per Ti, are from rougher runs with fewer k-points, on the structure relaxed from parallel spins. With the two compared states relaxed and with the full k-points, this state lies 9.3 meV per Ti below parallel spins. The list leaves out further states, from +7.4 up."]}}